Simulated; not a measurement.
{"formula": "NiGa", "space_group": "Pm-3m", "property": "relaxed structure and ground state", "method": {"name": "vdW-DF-cx", "program": "VASP 6.6.1", "in_general": "The crystal is relaxed with density functional theory in VASP, a plane-wave PAW code, using vdW-DF-cx, a nonlocal van der Waals functional, with spin. DFT starts from a learned potential's guess (PET-MAD or PET-OMat) where that lies near the starting structure, and from the starting structure too where the guess goes far. A few collinear magnetic orders are tried wherever a moment survives, and the relaxation keeps the starting symmetry unless such an order lowers it. All this is at 0 K, for perfectly ordered crystals, without zero-point energy, spin–orbit coupling or a Hubbard U. VASP gives the energies, forces and stresses, and our own optimiser moves the atoms and the cell, with the stress corrected for the finite cutoff."}, "structure": {"cell": {"a": 2.883}, "sites": [["Ni", "1a", 0, 0, 0], ["Ga", "1b", 0.5, 0.5, 0.5]], "relaxed_in": "vdW-DF-cx", "starting_structure": "a measured one from the Crystallography Open Database", "before_relaxation": {"space_group": "Pm-3m", "cell": {"a": 2.886}, "sites": [["Ni", "1a", 0, 0, 0], ["Ga", "1b", 0.5, 0.5, 0.5]]}}, "values": {"volume_Å3_per_atom": 11.99, "density_g_per_cm3": 8.9, "formation_energy_eV_per_atom": -0.388, "band_gap_eV": 0.0, "magnetic_order": "none"}, "measured": ["Measured at an unlisted temperature: a = 2.886 Å (Guérin and Guivarc’h, Journal of Applied Physics 66, 2122, 1989; COD 1523760). The relaxed volume is 0.3% smaller."], "notes_on_the_results": {"notes": ["Relaxed NiGa: space group Pm-3m, 2 atoms in the primitive cell, 11.99 Å³ per atom, 8.90 g/cm³", "Neighbours: Ni has 8 Ga at 2.50 Å and 6 Ni at 2.88 Å. Ga has 8 Ni at 2.50 Å and 6 Ga at 2.88 Å.", "Formation energy: −0.388 eV per atom, from ferromagnetic fcc Ni (space group Fm-3m) and α-Ga (space group Cmce).", "Magnetism: no moments. No lower state came from starting with parallel spins.", "Band gap (vdW-DF-cx): none, so it is a metal. The density of states at the Fermi level, averaged over about 0.1 eV, is 0.42 per eV per atom."]}, "run_times": {"this_calculation": ["VASP, vdW-DF-cx single point, 4 runs (2 atoms, light settings): from 12 s (13×13×13 k-mesh) to 17 s (13×13×13 k-mesh, spin-polarised) on 16 vCPUs (AMD EPYC), summing to 58 s.", "The learned potential PET-OMat, finite-difference Hessian to precondition DFT's relaxation, 2 runs (2 atoms): 9 to 12 s each on 4 vCPUs (AMD EPYC).", "VASP, vdW-DF-cx relaxation, 2 runs (2 atoms, 3 steps): 35 s (2,048 k-points) and 50 s (4,394 k-points) on 16 vCPUs (AMD EPYC).", "VASP, vdW-DF-cx single point with band energies (2 atoms, 2,048 k-points, bands at 176 k-points): 21 s on 16 vCPUs (AMD EPYC).", "Together these used 45 vCPU-minutes."]}}